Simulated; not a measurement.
{"formula": "C4H6MnO6", "space_group": "P2_12_12_1", "property": "effective masses", "method": {"name": "r²SCAN+U+rVV10 without spin–orbit coupling or phonons, as the bare bands' conductivity masses, averaged over each edge's carriers at 300 K", "program": "The DFT code and BoltzTraP2 26.3.1"}, "notes": ["A carrier's mass is the harmonic mean over directions.", "The distance to the next band is the least at one k-point, among the states within 0.1 eV of the edge.", "The moments are held in their order, which a real crystal may have lost at 300 K. Another order, even of nearly the same energy, can halve or double a heavy mass.", "Values are capped at 50 mₑ. A heavier mass is only rough, and the interpolation's noise can make it far too light.", "These masses can depend strongly on the U, and with the same U two codes differed by a quarter in one of our tests. Real carriers in such a crystal may hop as small polarons, which are left out.", "Coordinates of k are in the reciprocal axes of the conventional cell.", "The remaining notes are on the crystal's structure and ground state.", "In our tests on oxides of divalent Mn or Ni, the gap in r²SCAN with a U was mostly too narrow, by up to 1.8 eV.", "r²SCAN+U+rVV10 can choose the wrong magnetic order, or give one to a crystal that really has none."], "caution": "Some of these results are doubtful; see the notes after them.", "structure": {"cell": {"a": 7.971, "b": 9.051, "c": 8.785}, "sites": [["Mn", "4a", 0.1054, 0.0696, 0.3877], ["H", "4a", 0.0024, 0.3381, 0.5318], ["H", "4a", 0.0352, 0.3567, 0.3566], ["H", "4a", 0.1039, 0.2144, 0.7698], ["H", "4a", 0.1357, 0.2475, 0.9652], ["H", "4a", 0.1527, 0.4965, 0.7323], ["H", "4a", 0.23, 0.5847, 0.9561], ["C", "4a", 0.0931, 0.4451, 0.8316], ["C", "4a", 0.0944, 0.9406, 0.6998], ["C", "4a", 0.1497, 0.7187, 0.3206], ["C", "4a", 0.1635, 0.2894, 0.851], ["O", "4a", 0.0829, 0.3135, 0.4498], ["O", "4a", 0.0776, 0.8427, 0.3258], ["O", "4a", 0.075, 0.6013, 0.2853], ["O", "4a", 0.1214, 0.5333, 0.9625], ["O", "4a", 0.1393, 0.8811, 0.8244], ["O", "4a", 0.1951, 0.9963, 0.6071]], "relaxed_in": "r²SCAN+U+rVV10 (U = 1.7 eV on Mn)", "starting_structure": "a measured one from the Crystallography Open Database"}, "values": {"electron_mass_mₑ": 14, "electron_masses_by_direction_mₑ": {"along c": 7.0, "along a": 19, "along b": "over 50"}, "electron_density_of_states_mass_mₑ": 12, "effective_density_of_conduction_states_at_300_K_per_cm3": 1e+21, "conduction_bottom_at": "zone-boundary point k = (0, 0.5, 0)", "distance_to_the_next_conduction_band_of_its_spin_eV": 0.0, "hole_mass_mₑ": 20, "hole_masses_by_direction_mₑ": {"along b": 8.0, "along a": 46, "along c": "over 50"}, "hole_density_of_states_mass_mₑ": 19, "effective_density_of_valence_states_at_300_K_per_cm3": 2.1e+21, "valence_top_at": "zone-boundary point k = (0, 0.5, 0)", "distance_to_the_next_valence_band_of_its_spin_eV": 0.0}, "ground_state": {"method": "r²SCAN+U+rVV10", "program": "dft", "energy_above_hull_meV_per_atom": 117, "magnetic_order": "antiferromagnetic"}, "notes_on_the_results": {"notes": ["Electrons, whose edge lies at the zone-boundary point k = (0, 0.5, 0): 6.99 mₑ along c, 19.2 along a and 71 along b, with a harmonic mean of 14.3. Their density-of-states mass, with all bands and valleys, is 11.9 mₑ. At the edge's own wavevector, the next band of its spin lies 0.10 eV higher. Among the states within 0.1 eV of the edge, that vertical distance falls to zero.", "Holes, whose edge lies at the zone-boundary point k = (0, 0.5, 0): 8.03 mₑ along b, 45.5 along a and 370 along c, with a harmonic mean of 20.1. Their density-of-states mass, with all bands and valleys, is 18.8 mₑ. At the edge's own wavevector, the next band of its spin lies 0.02 eV lower. Among the states within 0.1 eV of the edge, that vertical distance falls to zero."], "on_the_method": {"known_error": "We have no test on magnets or on bands as narrow as its electrons' and holes', whose masses depend strongly on the functional and the U, and whose real carriers often hop as small polarons."}}, "run_times": {"this_property": ["r²SCAN+U+rVV10 single point with band energies, 5 runs (68 atoms, 72 k-points, spin-polarised): from 1.9 min (bands at 33 k-points) to 6.7 min (bands at 320 k-points) on 16 vCPUs (AMD EPYC), summing to 20 min.", "BoltzTraP2, band interpolation and Boltzmann transport (68 atoms, 24 bands, 286 irreducible k-points): 5 s on 4 vCPUs (AMD EPYC).", "Together these used 5.4 vCPU-hours."]}}